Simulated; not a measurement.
{"material": "PtSb", "family": "compounds of solder joints and wire bonds", "design": {"compound": "PtSb", "pad": "Pt", "solder": "Sb"}, "formula": "PtSb", "started_from": "a measured structure of the plain compound (Acta Chemica Scandinavica 23, 2621, 1969; Crystallography Open Database 1538731)", "space_group_of_that_start": "P6_3/mmc", "method": "r²SCAN, at 0 K, with the cell and atoms relaxed and without spin–orbit coupling", "check_against_measurements": {"summary": "For plain compounds the change of volume passed its check against diffraction, where differences between two missed by 1.6 percentage points (root mean square, 106 crystals), or 2.1 for those of Fe and Co (19). Differences in the heat missed calorimetry's by 11 kJ for each mole of atoms on 44 crystals, and by 9 on 8 of Fe and Co. Young's modulus was compared with measurements on 15, one of them calculated in another structure, while Fe₃Al, tried later, gave no value. The energy above rivals is unchecked.", "properties": {"change of volume": {"bar": "met", "least_change_taken_as_resolved": "2.2 percentage points"}, "heat of reaction": {"bar": "missed, with an error in a change of 11 kJ for each mole of atoms, against a bar of 8 and 27 for predicting no change", "least_change_taken_as_resolved": "11.1 kJ/mol of atoms"}, "Young's modulus": {"bar": "missed, with an error in a ratio of a factor of 1.33, against a bar of 1.22 and 1.58 for predicting no change", "least_change_taken_as_resolved": "34%"}}}, "warnings": "The compound is in the lowest of the ordered structures that were tried, which isn't always the one that is known, and it may form only when hot or under pressure. Most measured compounds of Cu, Ni, Fe and Co give out more heat than is calculated, so a positive heat needn't mean that one doesn't form. The rivals are the elements and a list of binary compounds, calculated in the same way, with no solid solutions or ternary compounds. Phonons aren't tested.", "volume_change_on_forming_from_the_solid_elements_percent": -10.86, "heat_of_formation_kJ_per_mole_of_atoms": -41.41, "energy_above_its_rivals_kJ_per_mole_of_atoms": 0.67, "rivals_lowest_mixture_by_shares_of_the_atoms": {"Pt3Sb2": 0.625, "PtSb2": 0.375}, "largest_move_of_an_atom_on_relaxing_angstrom": 0.0, "largest_strain_of_the_cells_shape_percent": 0.4, "passes_the_test_of_stability": true, "test_of_stability": "On relaxing, no atom moves by over 0.6 Å and the cell's shape strains by at most 12%. The crystal also lies at most 5 kJ for each mole of atoms above its rivals, or, if the compound without additives already lies above its own rivals, at most 5 kJ more than that.", "volume_cubic_angstrom_per_atom": 20.899, "density_g_per_cm3": 12.587, "structure_before_relaxing": {"cell_angstrom": [[4.126, 0.0, 0.0], [-2.063, 3.5732, 0.0], [0.0, 0.0, 5.481]], "symbols": ["Pt", "Pt", "Sb", "Sb"], "fractional_positions": [[0.0, 0.0, 0.0], [0.0, 0.0, 0.5], [0.33333, 0.66667, 0.25], [0.66667, 0.33333, 0.75]]}, "structure_after_relaxing": {"cell_angstrom": [[4.1805, -0.0, 0.0], [-2.0903, 3.6204, 0.0], [0.0, 0.0, 5.5233]], "symbols": ["Pt", "Pt", "Sb", "Sb"], "fractional_positions": [[0.0, 0.0, 0.0], [0.0, 0.0, 0.5], [0.33333, 0.66667, 0.25], [0.66667, 0.33333, 0.75]]}, "hill_moduli_GPa": {"young": 93.8, "bulk": 137.1, "shear": 33.8}, "elastic_constants_in_the_relaxed_structures_axes_GPa": [[179.4, 115.4, 102.8, 0.0, -0.0, -0.0], [115.4, 179.4, 102.8, 0.0, -0.0, -0.0], [102.8, 102.8, 238.9, 0.0, -0.0, -0.0], [0.0, 0.0, 0.0, 26.4, 0.0, 0.0], [-0.0, -0.0, -0.0, 0.0, 26.4, 0.0], [-0.0, -0.0, -0.0, 0.0, 0.0, 32.0]], "elasticity": "Voigt order xx, yy, zz, yz, xz, xy, with engineering shears, from stresses under strains of about 1% with the atoms relaxed. The moduli are Hill's means for random grains.", "run_times": ["r²SCAN relaxation of the cell, 2 runs (4 atoms): 16 to 22 s each on 4 vCPUs (AMD EPYC).", "r²SCAN relaxation in a strained cell, 3 runs (4 atoms): 18 to 43 s each on 16 vCPUs (AMD EPYC).", "r²SCAN relaxation in a strained cell, 2 runs (4 atoms): 12 s each on 4 vCPUs (AMD EPYC).", "r²SCAN bands in the DFT code (4 atoms): 12 s on 16 vCPUs (Intel Xeon)."]}